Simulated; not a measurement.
{"formula": "LaInBi3", "space_group": "P2_1/m", "property": "Bader charges", "method": {"name": "r²SCAN+rVV10, with Bader's analysis of the density", "program": "our DFT code", "known_error": "In our tests on over 100 crystals, our DFT code's and VASP's mean charges of an element differed by 0.01 e in the median, and by about 0.3 e at most, in perchlorates, where our DFT code's match a calculation with all the electrons."}, "notes": ["Sites are numbered by element in the order of the structure's list, and are given only where an element's atoms differ by 0.05 e or more.", "A Bader charge is not an oxidation state: in a salt it's usually smaller, and in an alloy it also counts how the atoms share the space.", "Our own script averages the atoms' charges, and gives any maximum of the density on a bond between two like atoms of a non-metal or metalloid to those atoms.", "Electrons between the atoms, as in an electride, count as an atom's unless the density has a maximum there.", "The values leave out spin–orbit coupling."], "values": {"mean_charges_e": {"La": 1.46, "In": 0.19, "Bi": -0.55}, "charges_of_unlike_sites_e": {"Bi1": -0.31, "Bi2": -0.54, "Bi3": -0.8}, "mean_basin_volumes_Å3": {"La": 25.1, "In": 28.4, "Bi": 35.9}}, "structure": {"cell": {"a": 6.194, "b": 6.709, "c": 8.009, "beta": 104.19}, "sites": [["La", "2e", 0.2273, 0.25, 0.3723], ["In", "2e", 0.372, 0.25, 0.8128], ["Bi", "2a", 0, 0, 0], ["Bi", "2e", 0.6666, 0.25, 0.1828], ["Bi", "2e", 0.7988, 0.25, 0.5891]], "relaxed_in": "r²SCAN+rVV10", "starting_structure": "a calculated one from the Alexandria database"}, "ground_state": {"method": "r²SCAN+rVV10", "program": "our DFT code", "energy_above_hull_meV_per_atom": 122, "magnetic_order": "none"}, "run_times": {"this_property": ["Our DFT code, r²SCAN+rVV10 single point with Bader charges (10 atoms, 280 k-points): 30 s on 16 vCPUs (Intel Xeon)."]}}